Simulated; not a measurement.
{"material": "amorphous Mg₁O₀.₆₁N₀.₂₆ on InGaAs₂", "family": "amorphous insulators on silicon, germanium and other cubic channels", "design": {"channel": "InGaAs2", "host": "Mg", "guest": null, "share": 0.4, "nitrogen": 0.3}, "what": "one periodic stack of amorphous Mg₁O₀.₆₁N₀.₂₆ and InGaAs₂(001), with two interfaces", "formula": "Ga24In24Mg103As40N30O70", "method": "A stack is periodic, with two abrupt interfaces on InGaAs₂(001), and has no native oxide, interlayer, hydrogen or fixed charge. Both of the channel's faces end in Ga and In. The insulator has just enough extra anions to take the electrons of the faces' cut bonds. The channel is an unstrained, ordered cell of eight atoms, and not a random alloy. The insulator was melted and quenched between the faces by the learned potential PET-MAD, with every mass set to 25 u, under restraints that keep the channel whole, its back bonds free of anions, the anions apart and the film unpolarised. Then r²SCAN relaxed it for up to about eight steps at one k-point, with the channel's inner planes held, and lined up the two sides by the potentials at their atoms. The insulator's edges are medians over 6 cells of the glass alone, which PET-MAD quenched and r²SCAN relaxed. They are from PBE0 with 1/ε∞ of exact exchange, in one snapshot of PET-MAD's zero-point and 300 K vibrations. The channel's edges are HSE06's at r²SCAN's lattice, with the valence edge raised as spin–orbit coupling raises r²SCAN's. The code is our DFT code, but for the channel's lattice and spin–orbit shift and the glass's ε∞, which are VASP's.", "check_against_measurements": {"summary": "This method failed its check, against internal photoemission from one group on 12 channels and photoemission from seven groups on silicon. Between channels, a change in the insulator's conduction edge over the channel's valence edge was 0.68 eV off (root mean square), where 0.5 was allowed and predicting no change gives 0.70. A change of insulator was 0.69 eV off for electrons, against 0.64, and 0.87 for holes, against 0.92. Without silica, both were about twice as far off as predicting no change. Against internal photoemission, the conduction edges of insulators other than silica lay 0.5 eV too low on silicon, on average, and 0.5 eV too high on germanium. Barriers for holes were 0.7 eV too high on average, and Al₂O₃'s and HfO₂'s on silicon 0.9 to 2.3 eV too high. Nine of the alloy channels weren't compared, SiGe among them. The channel's gap, which the barrier for electrons subtracts, is unchecked, as are the density, the permittivity and the bonds.", "properties": {}}, "caveats": ["The potential feels no long-range field, and it sets where the ions near the interface end up, and so the interface's dipole. Melting eight pairs again in r²SCAN moved their mean barriers by up to 0.7 eV, and the standard errors leave that out.", "A stack has a gap if r²SCAN gives it over 0.3 eV at its one k-point. The others are averaged in, and the mean is unsound if they are the majority.", "By our own rule, a cell is partly crystallised if its cations' strongest Bragg peak is over half a perfect crystal's. Glassy ones have 0.15 to 0.4 of it, and some lie between.", "The hybrid's gaps of these glasses can miss those of real films by about 2 eV either way. Silica's is 9.9 eV against a measured 8.9 (Afanas'ev and Stesmans, 2000)."], "this_stack": {"electron_barrier_ev": 1.44, "hole_barrier_ev": 1.294, "r2scan_gap_at_one_k_point_ev": 0.035}, "mean_of_all_stacks": {"electron_barrier_ev": 1.502, "hole_barrier_ev": 1.232, "percent_with_a_gap": 80.0}, "partly_crystallised": false, "strongest_bragg_peak_of_the_cations": 0.188, "mean_atom_of_the_channel_faces": {"bonds_to_insulator_anions": 1.75, "bonds_to_insulator_cations": 0.438, "bonds_along_the_face": 0.125, "share_with_under_four_bonds": 0.125}, "largest_force_left_ev_angstrom": 0.124, "quench_ps": 13.8, "structure_from_learned_potential": {"lattice_angstrom": [[11.782, 0.0, 0.0], [0.0, 11.782, 0.0], [0.0, 0.0, 35.552]], "sites_fractional": [["Ga", 0.01, 0.0377, 0.4121], ["In", 0.2201, 0.2448, 0.4193], ["Ga", 0.0545, 0.5509, 0.4135], ["In", 0.1773, 0.7399, 0.424], ["Ga", 0.5098, 0.0447, 0.4159], ["In", 0.7249, 0.2375, 0.4121], ["Ga", 0.5124, 0.5442, 0.4038], ["In", 0.7027, 0.7395, 0.4213], ["As", 0.1152, 0.385, 0.3739], ["As", 0.3775, 0.145, 0.374], ["As", 0.1047, 0.8845, 0.3728], ["As", 0.3649, 0.652, 0.3742], ["As", 0.6095, 0.3837, 0.3715], ["As", 0.8807, 0.1418, 0.3704], ["As", 0.6029, 0.8823, 0.3737], ["As", 0.8786, 0.6378, 0.3806], ["Ga", 0.0032, 0.2591, 0.3308], ["In", 0.2534, 0.0024, 0.3334], ["Ga", 0.9949, 0.7532, 0.3333], ["In", 0.255, 0.5045, 0.3323], ["Ga", 0.4982, 0.2529, 0.3309], ["In", 0.7487, 0.9971, 0.3327], ["Ga", 0.4986, 0.7559, 0.3315], ["In", 0.7585, 0.5075, 0.3335], ["As", 0.1151, 0.125, 0.29], ["As", 0.385, 0.375, 0.29], ["As", 0.1151, 0.625, 0.29], ["As", 0.385, 0.875, 0.29], ["As", 0.6151, 0.125, 0.29], ["As", 0.885, 0.375, 0.29], ["As", 0.6151, 0.625, 0.29], ["As", 0.885, 0.875, 0.29], ["Ga", 0.0, 0.0, 0.2485], ["In", 0.25, 0.25, 0.2485], ["Ga", 0.0, 0.5, 0.2485], ["In", 0.25, 0.75, 0.2485], ["Ga", 0.5, 0.0, 0.2485], ["In", 0.75, 0.25, 0.2485], ["Ga", 0.5, 0.5, 0.2485], ["In", 0.75, 0.75, 0.2485], ["As", 0.1151, 0.375, 0.2071], ["As", 0.385, 0.125, 0.2071], ["As", 0.1151, 0.875, 0.2071], ["As", 0.385, 0.625, 0.2071], ["As", 0.6151, 0.375, 0.2071], ["As", 0.885, 0.125, 0.2071], ["As", 0.6151, 0.875, 0.2071], ["As", 0.885, 0.625, 0.2071], ["Ga", 0.0, 0.25, 0.1657], ["In", 0.25, 0.0, 0.1657], ["Ga", 0.0, 0.75, 0.1657], ["In", 0.25, 0.5, 0.1657], ["Ga", 0.5, 0.25, 0.1657], ["In", 0.75, 0.0, 0.1657], ["Ga", 0.5, 0.75, 0.1657], ["In", 0.75, 0.5, 0.1657], ["As", 0.1151, 0.125, 0.1243], ["As", 0.385, 0.375, 0.1243], ["As", 0.1151, 0.625, 0.1243], ["As", 0.385, 0.875, 0.1243], ["As", 0.6151, 0.125, 0.1243], ["As", 0.885, 0.375, 0.1243], ["As", 0.6151, 0.625, 0.1243], ["As", 0.885, 0.875, 0.1243], ["Ga", 0.0035, 0.0001, 0.0797], ["In", 0.2581, 0.2458, 0.0818], ["Ga", 0.9936, 0.5045, 0.0865], ["In", 0.2516, 0.7502, 0.0832], ["Ga", 0.5008, 0.0074, 0.0823], ["In", 0.7563, 0.2493, 0.0793], ["Ga", 0.4971, 0.4989, 0.084], ["In", 0.7457, 0.76, 0.0845], ["As", 0.124, 0.3963, 0.0482], ["As", 0.3983, 0.1317, 0.0347], ["As", 0.1276, 0.8738, 0.0373], ["As", 0.3894, 0.6262, 0.0412], ["As", 0.6073, 0.3775, 0.0412], ["As", 0.9009, 0.1289, 0.0331], ["As", 0.6359, 0.9046, 0.0417], ["As", 0.8879, 0.6359, 0.0456], ["Ga", 0.0511, 0.2605, 0.0036], ["In", 0.2978, 0.9674, 0.9979], ["Ga", 0.011, 0.7376, 0.9993], ["In", 0.2057, 0.5483, 0.0019], ["Ga", 0.5241, 0.2501, 0.987], ["In", 0.7366, 0.0438, 0.9859], ["Ga", 0.5169, 0.7647, 0.0108], ["In", 0.7146, 0.5477, 0.0122], ["Mg", 0.0539, 0.5123, 0.7211], ["O", 0.9681, 0.2799, 0.509], ["O", 0.7079, 0.7783, 0.6277], ["N", 0.362, 0.6873, 0.8275], ["Mg", 0.4464, 0.7048, 0.8778], ["Mg", 0.5555, 0.7478, 0.6513], ["O", 0.972, 0.6587, 0.7354], ["O", 0.8356, 0.6823, 0.9047], ["Mg", 0.3603, 0.8874, 0.5719], ["N", 0.0457, 0.3818, 0.7594], ["O", 0.4091, 0.6639, 0.6696], ["N", 0.279, 0.5337, 0.6104], ["Mg", 0.4669, 0.1569, 0.5891], ["Mg", 0.4461, 0.2651, 0.808], ["O", 0.7816, 0.0149, 0.6708], ["O", 0.2124, 0.2576, 0.6323], ["Mg", 0.4478, 0.3323, 0.7264], ["O", 0.4263, 0.8509, 0.9785], ["O", 0.3049, 0.5355, 0.9533], ["Mg", 0.9132, 0.3967, 0.4743], ["Mg", 0.1698, 0.977, 0.5402], ["O", 0.3061, 0.2155, 0.9001], ["Mg", 0.008, 0.7256, 0.6835], ["Mg", 0.3405, 0.8729, 0.8365], ["Mg", 0.9293, 0.9726, 0.6391], ["O", 0.0694, 0.1896, 0.8888], ["N", 0.7385, 0.3354, 0.6545], ["O", 0.5725, 0.5676, 0.8187], ["O", 0.8199, 0.526, 0.496], ["Mg", 0.7963, 0.8854, 0.885], ["Mg", 0.2256, 0.5498, 0.5579], ["N", 0.6227, 0.1245, 0.4421], ["Mg", 0.1087, 0.8933, 0.7594], ["O", 0.2648, 0.0787, 0.5104], ["O", 0.2191, 0.3689, 0.5425], ["Mg", 0.297, 0.2433, 0.5135], ["Mg", 0.727, 0.5405, 0.7987], ["Mg", 0.1892, 0.3269, 0.6852], ["Mg", 0.6486, 0.062, 0.5551], ["O", 0.5788, 0.1605, 0.7968], ["N", 0.6674, 0.6485, 0.6947], ["Mg", 0.4675, 0.2654, 0.8969], ["Mg", 0.6236, 0.0263, 0.6926], ["Mg", 0.5578, 0.9601, 0.8565], ["Mg", 0.7349, 0.1323, 0.8215], ["N", 0.1712, 0.8356, 0.4739], ["Mg", 0.5287, 0.8873, 0.9368], ["Mg", 0.5191, 0.851, 0.4733], ["Mg", 0.215, 0.4629, 0.4881], ["O", 0.7665, 0.7059, 0.7832], ["Mg", 0.2303, 0.3739, 0.7694], ["Mg", 0.6806, 0.4444, 0.698], ["Mg", 0.3205, 0.6996, 0.6201], ["N", 0.9564, 0.5685, 0.6582], ["O", 0.4574, 0.8048, 0.6073], ["Mg", 0.6104, 0.804, 0.7241], ["Mg", 0.5262, 0.0099, 0.7742], ["Mg", 0.4915, 0.5752, 0.5007], ["N", 0.6779, 0.9536, 0.7449], ["N", 0.203, 0.8226, 0.5668], ["O", 0.7576, 0.4654, 0.747], ["Mg", 0.8121, 0.7576, 0.5861], ["Mg", 0.6776, 0.1105, 0.9094], ["Mg", 0.2423, 0.128, 0.7631], ["O", 0.4181, 0.977, 0.453], ["O", 0.7169, 0.362, 0.5534], ["Mg", 0.0097, 0.2263, 0.7336], ["Mg", 0.7611, 0.7921, 0.9595], ["O", 0.2904, 0.2528, 0.724], ["N", 0.4322, 0.8725, 0.891], ["O", 0.0465, 0.4976, 0.4643], ["Mg", 0.8482, 0.9475, 0.7181], ["Mg", 0.0104, 0.1259, 0.4876], ["N", 0.1233, 0.1102, 0.4405], ["Mg", 0.9143, 0.3867, 0.6608], ["Mg", 0.7464, 0.7705, 0.5099], ["Mg", 0.9607, 0.0608, 0.782], ["Mg", 0.7031, 0.5758, 0.9153], ["O", 0.2396, 0.9837, 0.865], ["N", 0.4792, 0.3532, 0.9484], ["Mg", 0.9406, 0.7217, 0.7858], ["N", 0.6886, 0.8529, 0.4656], ["N", 0.1336, 0.2808, 0.9617], ["Mg", 0.1727, 0.1338, 0.8475], ["Mg", 0.5595, 0.2985, 0.6534], ["O", 0.9594, 0.9125, 0.8843], ["O", 0.6229, 0.6549, 0.5312], ["O", 0.2564, 0.0036, 0.942], ["N", 0.5113, 0.1703, 0.531], ["O", 0.983, 0.8908, 0.686], ["Mg", 0.4261, 0.0314, 0.5101], ["Mg", 0.1744, 0.1456, 0.9294], ["O", 0.7978, 0.1764, 0.8729], ["Mg", 0.9994, 0.8824, 0.4849], ["Mg", 0.7115, 0.9427, 0.6199], ["Mg", 0.2435, 0.994, 0.4606], ["O", 0.5193, 0.8914, 0.6828], ["O", 0.3504, 0.036, 0.5945], ["Mg", 0.8667, 0.3587, 0.7761], ["Mg", 0.3108, 0.7513, 0.7744], ["O", 0.4082, 0.3961, 0.774], ["N", 0.6573, 0.189, 0.9624], ["O", 0.2162, 0.4815, 0.8162], ["Mg", 0.1855, 0.6665, 0.8374], ["Mg", 0.6737, 0.355, 0.9436], ["O", 0.469, 0.726, 0.7486], ["Mg", 0.505, 0.6014, 0.7119], ["O", 0.0206, 0.6427, 0.828], ["Mg", 0.3747, 0.4972, 0.6571], ["O", 0.9174, 0.0016, 0.4539], ["Mg", 0.466, 0.5262, 0.9497], ["O", 0.7976, 0.5842, 0.5914], ["Mg", 0.7785, 0.6338, 0.6482], ["O", 0.6313, 0.6885, 0.9797], ["Mg", 0.3674, 0.9004, 0.7119], ["Mg", 0.562, 0.4769, 0.8642], ["O", 0.2823, 0.3277, 0.4661], ["O", 0.9285, 0.8906, 0.7735], ["O", 0.017, 0.0014, 0.5251], ["Mg", 0.3677, 0.0539, 0.8964], ["Mg", 0.5486, 0.3397, 0.5536], ["O", 0.7223, 0.8762, 0.5571], ["Mg", 0.2977, 0.3621, 0.5975], ["O", 0.7658, 0.4917, 0.9594], ["Mg", 0.2872, 0.3615, 0.9393], ["Mg", 0.2569, 0.6752, 0.6958], ["O", 0.5063, 0.443, 0.6905], ["O", 0.3757, 0.0253, 0.7502], ["Mg", 0.8241, 0.3529, 0.8694], ["O", 0.7618, 0.3211, 0.4646], ["O", 0.2682, 0.225, 0.8115], ["N", 0.4418, 0.856, 0.5234], ["Mg", 0.0456, 0.7477, 0.556], ["O", 0.6848, 0.4138, 0.8924], ["Mg", 0.9099, 0.5721, 0.8635], ["Mg", 0.2463, 0.097, 0.6301], ["N", 0.9586, 0.3556, 0.6014], ["Mg", 0.39, 0.1267, 0.7057], ["N", 0.0694, 0.6198, 0.9673], ["N", 0.6996, 0.9365, 0.933], ["O", 0.316, 0.5911, 0.5091], ["Mg", 0.5639, 0.7882, 0.5599], ["Mg", 0.2837, 0.762, 0.5129], ["N", 0.0535, 0.5689, 0.5509], ["N", 0.5876, 0.6023, 0.4443], ["N", 0.8376, 0.1821, 0.7714], ["Mg", 0.4554, 0.9673, 0.6357], ["Mg", 0.9472, 0.0896, 0.8729], ["O", 0.3095, 0.0137, 0.6733], ["Mg", 0.1789, 0.5874, 0.921], ["Mg", 0.8069, 0.2536, 0.523], ["Mg", 0.7498, 0.155, 0.6383], ["Mg", 0.7841, 0.3778, 0.6017], ["O", 0.4922, 0.892, 0.8114], ["N", 0.0929, 0.065, 0.7423], ["Mg", 0.1177, 0.8581, 0.6172], ["O", 0.9188, 0.7629, 0.515], ["Mg", 0.677, 0.1751, 0.7484], ["O", 0.438, 0.3724, 0.8532], ["Mg", 0.6815, 0.4721, 0.4697], ["Mg", 0.8758, 0.9881, 0.5539], ["Mg", 0.0406, 0.4795, 0.8074], ["Mg", 0.0463, 0.3731, 0.5513], ["O", 0.5263, 0.1092, 0.8844], ["Mg", 0.1392, 0.5578, 0.6444], ["O", 0.7225, 0.9551, 0.8405], ["Mg", 0.5235, 0.7217, 0.8014], ["Mg", 0.0896, 0.9085, 0.8465], ["O", 0.5506, 0.4145, 0.5007], ["O", 0.2357, 0.8068, 0.7291], ["N", 0.464, 0.3225, 0.6048], ["Mg", 0.9561, 0.5338, 0.5981], ["O", 0.0911, 0.0334, 0.6341], ["O", 0.9208, 0.815, 0.9662], ["Mg", 0.8011, 0.6245, 0.7323], ["Mg", 0.119, 0.0021, 0.6898], ["Mg", 0.5748, 0.2444, 0.4836], ["Mg", 0.76, 0.8796, 0.7901], ["O", 0.1919, 0.4356, 0.8971], ["O", 0.1577, 0.7392, 0.8944], ["N", 0.551, 0.1913, 0.7052], ["O", 0.9572, 0.837, 0.5971], ["O", 0.1655, 0.7341, 0.652], ["Mg", 0.9647, 0.6029, 0.5036], ["Mg", 0.0466, 0.2273, 0.6276], ["Mg", 0.0616, 0.3413, 0.9111], ["O", 0.0389, 0.0556, 0.8282], ["O", 0.5371, 0.5952, 0.9051], ["N", 0.8593, 0.455, 0.8245], ["Mg", 0.7301, 0.5308, 0.5437], ["Mg", 0.261, 0.867, 0.9096], ["N", 0.5945, 0.066, 0.6151], ["Mg", 0.3944, 0.5168, 0.8118], ["O", 0.7757, 0.0909, 0.5196], ["Mg", 0.994, 0.78, 0.9169], ["O", 0.1821, 0.8275, 0.8064], ["Mg", 0.9235, 0.5357, 0.948], ["N", 0.2153, 0.5038, 0.6948], ["Mg", 0.7498, 0.0149, 0.4682], ["O", 0.9382, 0.4466, 0.9027], ["O", 0.8391, 0.0587, 0.6016], ["O", 0.0237, 0.2744, 0.6809], ["Mg", 0.265, 0.3606, 0.8545]]}, "structure_after_r2scan": {"lattice_angstrom": [[11.782, 0.0, 0.0], [0.0, 11.782, 0.0], [0.0, 0.0, 35.552]], "sites_fractional": [["Ga", 0.0041, 0.028, 0.4118], ["In", 0.2279, 0.2227, 0.4192], ["Ga", 0.0602, 0.5348, 0.4147], ["In", 0.1735, 0.7273, 0.4247], ["Ga", 0.5063, 0.0254, 0.4156], ["In", 0.713, 0.2225, 0.4122], ["Ga", 0.5121, 0.5379, 0.4034], ["In", 0.7052, 0.7261, 0.4215], ["As", 0.1202, 0.3721, 0.3748], ["As", 0.3795, 0.1315, 0.3726], ["As", 0.101, 0.8762, 0.3735], ["As", 0.3645, 0.6496, 0.3754], ["As", 0.6052, 0.3763, 0.3714], ["As", 0.8772, 0.1374, 0.3708], ["As", 0.605, 0.8737, 0.3737], ["As", 0.8795, 0.6276, 0.381], ["Ga", 0.0008, 0.2547, 0.3312], ["In", 0.2477, 0.9954, 0.3333], ["Ga", 0.992, 0.7475, 0.3332], ["In", 0.2535, 0.5018, 0.3331], ["Ga", 0.495, 0.2491, 0.3303], ["In", 0.7476, 0.9944, 0.3328], ["Ga", 0.4965, 0.7516, 0.3315], ["In", 0.755, 0.5027, 0.334], ["As", 0.1151, 0.125, 0.29], ["As", 0.385, 0.375, 0.29], ["As", 0.1151, 0.625, 0.29], ["As", 0.385, 0.875, 0.29], ["As", 0.6151, 0.125, 0.29], ["As", 0.885, 0.375, 0.29], ["As", 0.6151, 0.625, 0.29], ["As", 0.885, 0.875, 0.29], ["Ga", 0.0, 0.0, 0.2485], ["In", 0.25, 0.25, 0.2485], ["Ga", 0.0, 0.5, 0.2485], ["In", 0.25, 0.75, 0.2485], ["Ga", 0.5, 0.0, 0.2485], ["In", 0.75, 0.25, 0.2485], ["Ga", 0.5, 0.5, 0.2485], ["In", 0.75, 0.75, 0.2485], ["As", 0.1151, 0.375, 0.2071], ["As", 0.385, 0.125, 0.2071], ["As", 0.1151, 0.875, 0.2071], ["As", 0.385, 0.625, 0.2071], ["As", 0.6151, 0.375, 0.2071], ["As", 0.885, 0.125, 0.2071], ["As", 0.6151, 0.875, 0.2071], ["As", 0.885, 0.625, 0.2071], ["Ga", 0.0, 0.25, 0.1657], ["In", 0.25, 0.0, 0.1657], ["Ga", 0.0, 0.75, 0.1657], ["In", 0.25, 0.5, 0.1657], ["Ga", 0.5, 0.25, 0.1657], ["In", 0.75, 0.0, 0.1657], ["Ga", 0.5, 0.75, 0.1657], ["In", 0.75, 0.5, 0.1657], ["As", 0.1151, 0.125, 0.1243], ["As", 0.385, 0.375, 0.1243], ["As", 0.1151, 0.625, 0.1243], ["As", 0.385, 0.875, 0.1243], ["As", 0.6151, 0.125, 0.1243], ["As", 0.885, 0.375, 0.1243], ["As", 0.6151, 0.625, 0.1243], ["As", 0.885, 0.875, 0.1243], ["Ga", 0.0042, 0.9955, 0.0791], ["In", 0.2611, 0.2415, 0.0816], ["Ga", 0.9985, 0.4986, 0.0861], ["In", 0.2505, 0.7501, 0.0829], ["Ga", 0.502, 0.0039, 0.0822], ["In", 0.7574, 0.2462, 0.079], ["Ga", 0.4996, 0.4941, 0.0837], ["In", 0.7526, 0.7525, 0.0845], ["As", 0.1236, 0.3847, 0.0469], ["As", 0.3949, 0.1188, 0.0338], ["As", 0.121, 0.8608, 0.0347], ["As", 0.385, 0.6184, 0.0424], ["As", 0.6011, 0.3643, 0.0403], ["As", 0.899, 0.1205, 0.0324], ["As", 0.635, 0.8928, 0.0427], ["As", 0.8855, 0.6213, 0.0446], ["Ga", 0.0554, 0.243, 0.0033], ["In", 0.2979, 0.9476, 0.9971], ["Ga", 0.0083, 0.7124, 0.9969], ["In", 0.2093, 0.5345, 0.0013], ["Ga", 0.5198, 0.2272, 0.9857], ["In", 0.7312, 0.0246, 0.9873], ["Ga", 0.5164, 0.7503, 0.0122], ["In", 0.7139, 0.5293, 0.0107], ["Mg", 0.0364, 0.4733, 0.7168], ["O", 0.9606, 0.2555, 0.507], ["O", 0.7042, 0.7489, 0.6256], ["N", 0.3617, 0.6469, 0.8259], ["Mg", 0.4458, 0.6688, 0.8761], ["Mg", 0.5549, 0.7139, 0.649], ["O", 0.969, 0.6207, 0.7341], ["O", 0.8541, 0.6309, 0.9021], ["Mg", 0.3537, 0.8562, 0.5705], ["N", 0.045, 0.3398, 0.7559], ["O", 0.414, 0.6158, 0.6655], ["N", 0.2788, 0.4953, 0.6089], ["Mg", 0.4532, 0.1344, 0.5891], ["Mg", 0.4448, 0.2251, 0.8062], ["O", 0.78, 0.9757, 0.6697], ["O", 0.2068, 0.2152, 0.6288], ["Mg", 0.4481, 0.2923, 0.7234], ["O", 0.4307, 0.8369, 0.9792], ["O", 0.3077, 0.5112, 0.9529], ["Mg", 0.9191, 0.3735, 0.4706], ["Mg", 0.1578, 0.9274, 0.5322], ["O", 0.3025, 0.1776, 0.8955], ["Mg", 0.0102, 0.6865, 0.682], ["Mg", 0.3386, 0.8336, 0.8348], ["Mg", 0.9263, 0.9242, 0.638], ["O", 0.0691, 0.1555, 0.889], ["N", 0.7413, 0.2933, 0.6527], ["O", 0.5749, 0.5268, 0.8171], ["O", 0.8207, 0.4983, 0.4956], ["Mg", 0.7954, 0.8664, 0.8856], ["Mg", 0.2181, 0.5227, 0.5566], ["N", 0.6064, 0.1167, 0.4437], ["Mg", 0.1056, 0.8486, 0.7563], ["O", 0.2547, 0.0432, 0.5102], ["O", 0.2156, 0.3355, 0.5402], ["Mg", 0.2978, 0.2019, 0.5167], ["Mg", 0.7289, 0.5003, 0.7969], ["Mg", 0.1872, 0.2837, 0.6823], ["Mg", 0.6295, 0.0649, 0.5516], ["O", 0.5775, 0.1174, 0.7961], ["N", 0.6676, 0.6121, 0.6928], ["Mg", 0.4626, 0.2289, 0.8953], ["Mg", 0.6245, 0.9848, 0.6916], ["Mg", 0.5557, 0.9236, 0.8544], ["Mg", 0.7339, 0.0911, 0.8207], ["N", 0.1641, 0.8191, 0.476], ["Mg", 0.5278, 0.8584, 0.9354], ["Mg", 0.5145, 0.8244, 0.4709], ["Mg", 0.2337, 0.4231, 0.4881], ["O", 0.7655, 0.6654, 0.7821], ["Mg", 0.2336, 0.3286, 0.7673], ["Mg", 0.6852, 0.4052, 0.6952], ["Mg", 0.32, 0.6633, 0.6191], ["N", 0.9553, 0.5257, 0.6587], ["O", 0.4543, 0.7738, 0.6058], ["Mg", 0.6081, 0.7639, 0.7223], ["Mg", 0.5241, 0.9672, 0.7724], ["Mg", 0.4929, 0.5583, 0.4999], ["N", 0.6771, 0.9127, 0.7439], ["N", 0.1995, 0.784, 0.5653], ["O", 0.7597, 0.4271, 0.7448], ["Mg", 0.81, 0.7233, 0.5845], ["Mg", 0.6742, 0.0804, 0.9094], ["Mg", 0.2406, 0.084, 0.7619], ["O", 0.4125, 0.9548, 0.4516], ["O", 0.708, 0.3323, 0.5516], ["Mg", 0.0079, 0.1815, 0.7305], ["Mg", 0.7554, 0.779, 0.9652], ["O", 0.289, 0.2114, 0.722], ["N", 0.4313, 0.8357, 0.8897], ["O", 0.0551, 0.472, 0.4643], ["Mg", 0.8472, 0.9084, 0.7171], ["Mg", 0.0081, 0.1035, 0.4875], ["N", 0.121, 0.0959, 0.4406], ["Mg", 0.9145, 0.3447, 0.6579], ["Mg", 0.7452, 0.7466, 0.5091], ["Mg", 0.9626, 0.0202, 0.7811], ["Mg", 0.7099, 0.5426, 0.9108], ["O", 0.2387, 0.9452, 0.8633], ["N", 0.4735, 0.3232, 0.9457], ["Mg", 0.939, 0.6811, 0.7847], ["N", 0.6856, 0.8375, 0.4664], ["N", 0.1419, 0.2494, 0.9619], ["Mg", 0.1751, 0.0985, 0.8472], ["Mg", 0.566, 0.249, 0.6522], ["O", 0.9586, 0.8796, 0.8829], ["O", 0.6253, 0.6301, 0.5312], ["O", 0.2581, 0.9718, 0.9404], ["N", 0.4808, 0.1551, 0.5299], ["O", 0.9826, 0.8497, 0.6867], ["Mg", 0.4166, 0.0002, 0.5087], ["Mg", 0.1769, 0.1136, 0.9287], ["O", 0.7971, 0.1369, 0.8723], ["Mg", 0.9852, 0.8578, 0.483], ["Mg", 0.7082, 0.914, 0.6128], ["Mg", 0.2378, 0.9733, 0.4584], ["O", 0.5162, 0.8543, 0.681], ["O", 0.3519, 0.0034, 0.5943], ["Mg", 0.8629, 0.3177, 0.7734], ["Mg", 0.3123, 0.713, 0.7727], ["O", 0.41, 0.3546, 0.7715], ["N", 0.6535, 0.1653, 0.962], ["O", 0.2165, 0.4357, 0.8137], ["Mg", 0.1858, 0.6306, 0.8353], ["Mg", 0.6755, 0.3276, 0.9422], ["O", 0.4682, 0.6817, 0.7464], ["Mg", 0.5072, 0.5589, 0.7085], ["O", 0.0239, 0.5995, 0.825], ["Mg", 0.4138, 0.4469, 0.643], ["O", 0.9107, 0.9872, 0.453], ["Mg", 0.4676, 0.4958, 0.947], ["O", 0.7938, 0.5494, 0.5915], ["Mg", 0.7766, 0.6021, 0.6468], ["O", 0.6309, 0.6738, 0.9825], ["Mg", 0.3622, 0.8596, 0.7091], ["Mg", 0.562, 0.4392, 0.8628], ["O", 0.3192, 0.2866, 0.4672], ["O", 0.9282, 0.8504, 0.7737], ["O", 0.0047, 0.9744, 0.5239], ["Mg", 0.3663, 0.0164, 0.8942], ["Mg", 0.5397, 0.3178, 0.5514], ["O", 0.7257, 0.8478, 0.5565], ["Mg", 0.2842, 0.325, 0.5952], ["O", 0.7612, 0.4682, 0.9582], ["Mg", 0.2874, 0.3362, 0.9401], ["Mg", 0.2627, 0.6259, 0.694], ["O", 0.5136, 0.4, 0.6878], ["O", 0.3732, 0.9813, 0.7485], ["Mg", 0.8268, 0.3117, 0.8682], ["O", 0.7704, 0.3079, 0.4598], ["O", 0.2689, 0.1842, 0.8091], ["N", 0.4378, 0.8267, 0.5218], ["Mg", 0.0396, 0.7119, 0.5564], ["O", 0.6883, 0.3789, 0.8904], ["Mg", 0.9186, 0.5271, 0.8614], ["Mg", 0.2398, 0.0541, 0.6283], ["N", 0.9576, 0.3199, 0.5998], ["Mg", 0.388, 0.0844, 0.7046], ["N", 0.0696, 0.5938, 0.9659], ["N", 0.6975, 0.9123, 0.9335], ["O", 0.3154, 0.5614, 0.5088], ["Mg", 0.5625, 0.7634, 0.5582], ["Mg", 0.2816, 0.7314, 0.5114], ["N", 0.0473, 0.5352, 0.5517], ["N", 0.5867, 0.5905, 0.4451], ["N", 0.8368, 0.1405, 0.7702], ["Mg", 0.457, 0.9353, 0.6333], ["Mg", 0.9498, 0.0563, 0.8718], ["O", 0.3042, 0.9748, 0.6721], ["Mg", 0.1801, 0.5571, 0.9199], ["Mg", 0.79, 0.2385, 0.5137], ["Mg", 0.7572, 0.1171, 0.6381], ["Mg", 0.7817, 0.3382, 0.5991], ["O", 0.4918, 0.85, 0.8098], ["N", 0.0908, 0.0237, 0.7409], ["Mg", 0.1186, 0.8173, 0.6163], ["O", 0.9172, 0.7325, 0.5142], ["Mg", 0.674, 0.1331, 0.7473], ["O", 0.4378, 0.3351, 0.8514], ["Mg", 0.6812, 0.4512, 0.4676], ["Mg", 0.8596, 0.9745, 0.5502], ["Mg", 0.0452, 0.4394, 0.8039], ["Mg", 0.0397, 0.3434, 0.5488], ["O", 0.5246, 0.0727, 0.8841], ["Mg", 0.137, 0.5163, 0.6432], ["O", 0.7202, 0.918, 0.8393], ["Mg", 0.5236, 0.6793, 0.7994], ["Mg", 0.0889, 0.8739, 0.8442], ["O", 0.5452, 0.3967, 0.4987], ["O", 0.2357, 0.7604, 0.7268], ["N", 0.4593, 0.3036, 0.6063], ["Mg", 0.951, 0.4996, 0.598], ["O", 0.0876, 0.9891, 0.6329], ["O", 0.9162, 0.784, 0.9632], ["Mg", 0.7985, 0.5883, 0.7306], ["Mg", 0.1155, 0.9639, 0.6883], ["Mg", 0.5039, 0.24, 0.4773], ["Mg", 0.7588, 0.8391, 0.7893], ["O", 0.1948, 0.4037, 0.897], ["O", 0.1566, 0.7048, 0.892], ["N", 0.5496, 0.1477, 0.704], ["O", 0.9582, 0.7833, 0.6014], ["O", 0.169, 0.6904, 0.6508], ["Mg", 0.9655, 0.5733, 0.5031], ["Mg", 0.0397, 0.1815, 0.6242], ["Mg", 0.0646, 0.3073, 0.9111], ["O", 0.04, 0.023, 0.8273], ["O", 0.5425, 0.563, 0.9032], ["N", 0.8637, 0.4111, 0.8223], ["Mg", 0.7287, 0.502, 0.5428], ["Mg", 0.2582, 0.8328, 0.9082], ["N", 0.5935, 0.0465, 0.612], ["Mg", 0.3942, 0.4755, 0.8094], ["O", 0.7603, 0.0753, 0.5184], ["Mg", 0.9901, 0.7427, 0.9139], ["O", 0.1819, 0.7903, 0.8043], ["Mg", 0.9201, 0.5122, 0.9438], ["N", 0.2021, 0.4588, 0.6947], ["Mg", 0.7395, 0.0021, 0.467], ["O", 0.9376, 0.4044, 0.9025], ["O", 0.8465, 0.0238, 0.6016], ["O", 0.0214, 0.229, 0.678], ["Mg", 0.2652, 0.3236, 0.8541]]}, "definitions": "The barrier for holes is the channel's valence edge less the insulator's, and that for electrons is the insulator's conduction edge less the channel's. By our own rule, the glass's valence edge passes over one filled level for every 20 anions, which in oxides usually puts it 0.2 to 0.7 eV under the highest, and with nitrogen can put it further. Its conduction edge passes over up to as many empty levels that are spread over fewer than ten atoms.", "run_times": ["r²SCAN and HSE06 on the channel's crystal in our DFT code (8 atoms): 279 s on 16 vCPUs (AMD EPYC).", "melt, quench and vibrations of the glass with PET-MAD, 6 runs (140 atoms): 3,152 to 3,461 s each on 4 vCPUs (AMD EPYC).", "r²SCAN relaxation of the glass in our DFT code, 6 runs (140 atoms): 93 to 361 s each on 16 vCPUs (AMD EPYC).", "levels of the glass in our DFT code, once with HSE06 and twice with dielectric-dependent PBE0, 6 runs (140 atoms): 344 to 725 s each on 16 vCPUs (AMD EPYC, Intel Xeon).", "melt and quench of the insulator on the channel with PET-MAD, 10 runs (291 atoms): 701 to 1,598 s each on 16 vCPUs (AMD EPYC, Intel Xeon).", "r²SCAN relaxation of the stack in our DFT code, 10 runs (291 atoms): 402 to 1,300 s each on 16 vCPUs (Intel Xeon)."]}